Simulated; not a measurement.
{"formula": "V2FePtN", "space_group": "P4/mmm", "property": "magnetic ground state among collinear orders", "method": {"name": "r²SCAN", "program": "dft", "known_error": "On metals of V to Ni other than oxides and halides in our tests, it told rightly whether a magnet has a net moment or is an antiferromagnet in 82 of 96, made strong magnets' net moments 14% too large on average, and gave moments to 13 of 22 that have no magnetic order. Its competing phases and elements may have used any of our builds. Put on one zero, their energies agreed within 0.13 meV per atom in nine of ten, but about one magnetic run in fifty ended in another state."}, "notes": ["The moments are spins alone, and a site's is that within a sphere whose radius is about 0.4 of its atom's shortest bond.", "The values with spin–orbit coupling rest on a further run, with no atom moved and the spins started along c. All the others leave it out.", "Moments that are too large can reverse the polarisation's sign, as they do in iron.", "In our tests r²SCAN made most magnetic metals' net moments too large, a few by over half. A weak moment can be several times too large, and even a large one may not be real."], "caution": "Some of these results are doubtful; see the notes after them.", "values": {"magnetic_order": "ferrimagnetic", "kind_of_order_is_decided_in_this_method": true, "net_moment_μB_per_formula_unit": 0.85, "magnetisation_T": 0.17, "site_moments_μB": {"V": -0.71, "Fe": 2.64, "N": 0.07}, "spin_polarisation_at_fermi_level_percent": -24, "with_spin_orbit": {"sizes_of_spin_moments_μB": {"V": 0.66, "Fe": 2.64}, "net_spin_moment_μB_per_formula_unit": 1.0}, "without_it_on_the_same_k_points": {"sizes_of_spin_moments_μB": {"V": 0.67, "Fe": 2.64}, "net_spin_moment_μB_per_formula_unit": 0.98}, "list_of_orders": [{"order": "parallel spins on Fe with V opposed", "energy_meV_per_magnetic_atom": 0}, {"order": "spins opposed in 7/8 of the Fe–V pairs at 2.76 Å, none of the Fe–Fe pairs at 3.86 Å, 1/4 of the other V–V pairs at 3.93 Å, 1/4 of the bridged V–V pairs at 3.93 Å and 1/4 of the Fe–Fe pairs at 3.93 Å", "energy_meV_per_magnetic_atom": 17.3}, {"order": "spins opposed in all of the Fe–Fe pairs at 3.86 Å and all at 3.93 Å (no moment on V)", "energy_meV_per_magnetic_atom": 35}]}, "structure": {"cell": {"a": 3.931, "c": 3.863}, "sites": [["V", "2e", 0, 0.5, 0.5], ["Fe", "1a", 0, 0, 0], ["Pt", "1c", 0.5, 0.5, 0], ["N", "1b", 0, 0, 0.5]], "relaxed_in": "r²SCAN", "starting_structure": "a calculated one from the Open Quantum Materials Database"}, "ground_state": {"method": "r²SCAN", "program": "dft", "energy_above_hull_meV_per_atom": 137}, "notes_on_the_results": {"notes": ["By their coarse meshes of k-points, the list's energies can be several meV off.", "The polarisation is averaged over about 0.1 eV, and is negative since it favours the minority spin.", "Spins are opposed in all of the Fe–V pairs at 2.76 Å and in none of the V–V pairs at 2.78 Å. The pairs that N bridges at over 140° are Fe–N–Fe at 3.86 Å (180°), all parallel; and V–N–V at 3.93 Å (180°), all parallel.", "This is the lowest state found from nine collinear starts. The list's distances and energies, per V or Fe atom, are from rougher runs with fewer k-points, on the structure relaxed from parallel spins. With the two compared states relaxed and with the full k-points, the best other state whose large spins aren't parallel lies 11.8 meV per V or Fe atom higher. The best other state turns over less often than the simplest orders do, as with two layers up and two down, or unevenly, as with one spin in four. Against parallel spins, the lowest of the simplest lies at +34 meV per V or Fe atom with the full k-points. The list leaves out further states, from +47 up."]}}